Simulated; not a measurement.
{"film": "amorphous Ga–Zn oxide (Ga:Zn = 1:5)", "defect": "an oxygen vacancy", "series": "Oxygen vacancies in amorphous Ga–Zn oxide (Ga:Zn = 1:5), from site to site", "method": "Plane-wave PAW DFT in our DFT code, at the one k-point (¼, ¼, ¼) and at the film's own fixed lattice. r²SCAN found the structures, with the middle of a smooth cutoff at 330 eV in the searches and then at 540 eV. HSE06, DD-PBE0 and HISS are single points at those structures, at 510 eV. DD-PBE0 has 1/ε∞ = 0.288 of exact exchange, by the film's calculated ε∞, and HISS is a double range-separated hybrid. An even number of electrons was relaxed without spin, and then tested for a lower magnetic state in r²SCAN, but in the hybrids only at saddles with a narrow gap. \"HSE06, relaxed\" is no single point, but has each structure converged again in HSE06. At each charge DFT relaxed starting structures about the site, and for a full shell that stayed there a learned potential proposed more. The lowest form at the site was taken, which needn't be the lowest in the cell. Where hops were searched, it then settled, step by step, into any lower minimum that it reaches with its electrons kept, either over less than 0.2 eV or, if that minimum is no hop away, by a way no higher than its lowest hop. Values are for the settled form unless they say otherwise. A vacancy lies at that O site of the perfect film which is left over when all O are matched to those by the least movement, so it can move while trapped electrons stay on some of the same metals. An ionised one often settles at another site, and its main level then includes that move. Annealing, which wasn't done, would let an ionised one find lower sites and the glass close up further about it, and so raise its levels. A formation energy has the Fermi level at the conduction edge, counts O from ½O₂ and H from ½H₂ at rest, and has Kumagai and Oba's correction for a charge's images. A level (q/q′) is the Fermi level at which those charges tie. Levels are counted from the same method's conduction edge in the perfect cell, with its atoms at rest, so a negative one is in the gap and a positive one in the band. That edge is at Γ, from a 2×2×2 mesh. Electrons that spread over more than a quarter of the atoms are the band's, and give no value. Atoms' shares and charges, lengths and harmonic wavenumbers are r²SCAN's. A free energy adds the ideal gas and three modes for each atom that comes or goes, and no other change in the film's vibrations or edges. To see whether the glass itself had relaxed, each full shell's form was undone, with any missing O put back in the best of up to 25 holes. A form one hop away wasn't, and may include such a gain. It's the end of one of the lowest few hops, and others may end lower. In, Ga and Zn count as bonded to O within 2.65, 2.35 and 2.5 Å, and to H within 2.45, 2.2 and 2.25. A bond to O is broken or made if it passes that by 0.15 Å on both sides. Coordinates are in Å from the O, the vacant site, the H or the middle of two H.", "film's_making": "The film is modelled by 7 cubic, periodic and stoichiometric cells of 150 atoms, with no surface and no hydrogen of their own. A learned potential cooled each from a melt, at 30 K/ps from 1,900 to 700 K, at no pressure. Most compositions were cooled more slowly, but those like this one then tend to crystallise. 1 more of this film's cells was dropped for beginning to crystallise. r²SCAN relaxed the cells to zero pressure, though a cube keeps a shear stress of about 1 GPa, and aged them: it put a vacancy (neutral, and +2) or a proton at each O, or a hydride beside each metal atom, relaxed, undid that and relaxed again, and kept any form that was over 0.04 eV lower with no O–O or metal–metal bond. A wider search can still find lower ones. A sputtered or ALD film isn't made so, and its structure may differ.", "known_errors": "At 34 sites r²SCAN's search was repeated with twice the effort and another seed. Of their 60 forms, 49 kept their energy within 0.05 eV. Seven came out lower, by up to 0.4 eV (about 30% of r²SCAN's gap), and four higher, by up to 0.75. Forms in five compositions were relaxed again in cells eight times as large, in r²SCAN at the lower cutoff and with no new search. Some bare vacancies then gave their electrons to the band, and fell by 0.4 to 1.5 eV (30% of r²SCAN's gap or more), so the small cell can hold forms that a film wouldn't. They were all three neutral ones whose filled level lay within 0.3 eV of the conduction edge, three of 13 from there to 0.7, and seven of nine at +1 within 0.6, but none of 13 deeper forms. With electrons kept at the defect, 39 levels moved by 0.05 eV (root mean square; 4% of that gap), and 81 formation energies by 0.06, but 20 others, in which more than five atoms move over 0.5 Å, by 0.18 (15%). At the same structures, 16 r²SCAN levels differed in VASP by 0.04 eV, and 40 formation energies by 0.07 (root mean squares; 3 and 5% of the gap). From each method's conduction edge, 29 levels lay on average 0.57 eV higher in r²SCAN than in the RPA with G₀W₀'s edge, and 0.40 higher in HSE06 (19 and 14% of G₀W₀'s gap). DD-PBE0's and HISS's differed from the RPA's by 2 and 5% of it (root mean squares), though their gaps are 17% wider. Where the ionised vacancy barely stays at its site, how far it settles depends on the search. ", "lab_check": "We found no measured thermodynamic level or formation energy of this defect in an amorphous film, so those and their trends with composition are unchecked. In crystalline ZnO, each method makes the vacancy deep, with no stable +1 charge, as is observed. Its filled level's depth there was 32% (1.0 eV) less than its absorption peak's energy in HSE06, which misses our bar of 0.8 eV, and 9 to 11% less in DD-PBE0 and HISS. With no bar set, 53 neutral vacancies' filled levels in amorphous InGaZnO₄ were compared with the mean optical depths of states in two sorts of transistor, which were put down to vacancies only by comparison with DFT. On average HSE06's were 17 and 31% too shallow, DD-PBE0's 36 and 13% too deep, and HISS's within 15%. HSE06's gap of amorphous InGaZnO₄ is 21% under measured ones, and DD-PBE0's and HISS's are 8 to 9% over.", "cell": {"atoms": "Ga12 Zn60 O78", "side_Å": 12.34, "film's_density_g/cm³": 5.27}, "site": "cell 5, site 81 (GaZn2), an O that was chosen at random, apart from its cell's others", "that_O_in_the_perfect_film": {"its_metals_(and_how_many_O_each_has)": "Ga at 1.79 Å (4 O), Zn at 1.92 Å (4 O), Zn at 1.93 Å (4 O)", "Bader_charge_e": -1.31, "electron's_potential_energy_over_the_mean_at_O_eV": 0.25, "atoms_within_3.5_Å_xyz": "O 0.00 0.00 0.00; Ga 0.58 1.48 0.82; Zn -0.90 -0.36 -1.65; Zn 1.09 -1.56 0.38; O -2.45 -1.21 -0.77; O 2.05 -0.80 1.92; O -0.32 2.92 0.09; O -0.34 -3.00 0.42; O 2.43 1.78 0.60; Zn -2.90 0.19 1.13; O -0.06 -1.92 -2.48; O 0.36 1.64 2.66; Ga -2.03 -2.35 0.62; O -0.82 1.20 -2.91; O -2.28 -1.33 2.10; O 2.35 -2.34 -0.82"}, "cell's_gap_eV": {"r²SCAN": 1.3, "HSE06": 2.52, "DD-PBE0": 3.59, "HISS": 3.4, "HSE06, relaxed": 2.54}, "calculated_static_permittivity_in_the_correction": 11.1, "charges": [{"charge": "+2", "starting_structures": "28, of which 2 went to another place or bonding", "film's_change": {"furthest_move": "Zn by 1.26 Å", "move_over_0.5_Å": "3 Zn, 7 O and 1 Ga", "bonds_broken": "4 Zn–O", "bonds_made": "1 Ga–O and 4 Zn–O"}, "atoms_within_3.5_Å_xyz": "Zn -1.05 -0.48 -1.86; Zn 1.28 -1.83 0.48; O -2.37 -1.02 -0.63; O 2.26 1.48 0.17; Ga 0.97 2.27 1.16; O 0.27 1.32 2.53; O 2.04 -0.88 1.89; O -0.32 -2.95 0.37; O -0.37 2.99 0.11; Ga -2.01 -2.31 0.67; O -0.03 -1.93 -2.49; O -0.80 1.17 -2.84; Zn -3.05 0.19 1.29; O -2.24 -1.31 2.16; Zn -1.00 2.81 -1.78", "formation_energy_eV": {"r²SCAN": 3.97, "HSE06": 4.42, "DD-PBE0": 5.39, "HISS": 5.49, "HSE06, relaxed": 4.43}, "of_which_the_images'_correction_in_r²SCAN_eV": 0.45}, {"charge": "+1", "starting_structures": "6, of which 2 gave electrons to the conduction band", "trapped_electrons": {"of_the_highest_filled_level": "Ga with 3 O has 24% (and gains 0.50 e), Zn with 3 O has 10% (and gains 0.16 e), Zn with 3 O has 8% (and gains 0.14 e)", "closest_of_those_metals": "Ga–Zn at 3.07 Å, against 3.11 in the perfect film"}, "film's_change": {"furthest_move": "Zn by 0.50 Å", "bonds_broken": "1 Zn–O"}, "trapped_electrons'_Kohn–Sham_level_eV": {"r²SCAN": -1.31, "HSE06": -2.12, "DD-PBE0": -3.11, "HISS": -2.8, "HSE06, relaxed": -1.99}, "formation_energy_eV": {"r²SCAN": 4.61, "HSE06": 4.8, "DD-PBE0": 5.34, "HISS": 5.6, "HSE06, relaxed": 4.81}, "of_which_the_images'_correction_in_r²SCAN_eV": 0.15}, {"charge": "0", "starting_structures": "34, of which 2 gave electrons to the conduction band", "trapped_electrons": {"of_the_highest_filled_level": "Ga with 3 O has 13% (and gains 0.68 e), Zn with 3 O has 10% (and gains 0.36 e), Zn with 3 O has 7% (and gains 0.24 e)", "closest_of_those_metals": "Zn–Zn at 2.60 Å, against 3.08 in the perfect film"}, "film's_change": {"furthest_move": "Zn by 0.48 Å", "bonds_broken": "1 Zn–O"}, "atoms_within_3.5_Å_xyz": "Ga 0.53 1.22 0.61; Zn -0.59 -0.23 -1.34; Zn 1.06 -1.40 0.28; O -2.33 -1.01 -0.66; O -0.32 2.82 0.08; O 2.04 -0.83 1.87; O 0.31 1.49 2.49; O -0.30 -2.92 0.44; O 2.38 1.72 0.56; O -0.02 -1.80 -2.40; Ga -2.00 -2.31 0.65; O -0.83 1.17 -2.79; Zn -2.96 0.19 1.15; O -2.26 -1.31 2.13; O 2.37 -2.27 -0.84", "trapped_electrons'_Kohn–Sham_level_eV": {"r²SCAN": -1.26, "HSE06": -2.13, "DD-PBE0": -3.12, "HISS": -2.79, "HSE06, relaxed": -2.07}, "formation_energy_eV": {"r²SCAN": 3.6, "HSE06": 3.44, "DD-PBE0": 3.52, "HISS": 3.89, "HSE06, relaxed": 3.43}}], "level_(+2/0)_from_the_conduction_edge_eV": {"r²SCAN": -0.19, "HSE06": -0.49, "DD-PBE0": -0.93, "HISS": -0.8, "HSE06, relaxed": -0.5}, "stable_charge_at_the_conduction_edge,_before_any_hop": {"r²SCAN": "0", "HSE06": "0", "DD-PBE0": "0", "HISS": "0", "HSE06, relaxed": "0"}, "those_methods_agree_on_it": true, "levels_with_every_charge_at_the_chosen_site_eV": {"(+2/+1)": {"r²SCAN": 0.64, "HSE06": 0.39, "DD-PBE0": -0.05, "HISS": 0.1, "HSE06, relaxed": 0.38}, "(+1/0)": {"r²SCAN": -1.01, "HSE06": -1.37, "DD-PBE0": -1.82, "HISS": -1.71, "HSE06, relaxed": -1.37}}, "correlation_energy_U_there,_the_second_electron's_level_less_the_first's_eV": {"r²SCAN": -1.65, "HSE06": -1.75, "DD-PBE0": -1.76, "HISS": -1.81, "HSE06, relaxed": -1.75}, "repeats": [{"method": "Exact exchange with RPA correlation in our DFT code, on r²SCAN's orbitals, with a screening cutoff of 200 eV and at the same k-point and structures. The program warns of so coarse a mesh, but in one InGaZnO₄ cell a 2×2×2 one moved a level and two barriers by under 0.01 eV (about 1% of a barrier). The gap and the edge are G₀W₀'s, on r²SCAN, with a 2×2×2 mesh and a screening cutoff of 100 eV, and the images' correction is r²SCAN's.", "cell's_gap_eV": 3.01, "level_(+2/0)_from_the_conduction_edge_eV": -0.83}], "notes": ["At charge +2, the film doesn't go back once the defect is undone, but in r²SCAN stays 0.17 eV over where it began."], "note_on_the_runs": "A run of rough relaxations has up to four, with the time of all and the steps of the longest.", "run_times": ["rough r²SCAN relaxations of a search, in our DFT code, 31 runs (149 to 150 atoms): 62 to 724 s each on 4 vCPUs (AMD EPYC, Intel Xeon).", "relaxations with a learned potential, and not DFT, 2 runs (149 atoms): 4 s each on one shared H100.", "r²SCAN relaxation and single point, in our DFT code, 5 runs (149 to 150 atoms): 122 to 745 s each on 8 vCPUs (AMD EPYC, Intel Xeon).", "single points in HSE06, DD-PBE0, HISS, with the search for lower states, in our DFT code, 3 runs (149 atoms): 39 to 139 s each on one H100.", "HSE06 relaxation and single point, in our DFT code, 3 runs (149 atoms): 27 to 53 s each on one H100.", "the molecule O₂ in each method, in our DFT code (2 atoms): 270 s on 8 vCPUs (AMD EPYC).", "r²SCAN force constants by finite differences, in our DFT code (150 atoms): 337 s on 8 vCPUs (Intel Xeon).", "single point with r²SCAN, then GW, in our DFT code (150 atoms): 37 s on one H100.", "single point with r²SCAN, then the RPA, in our DFT code, 2 runs (149 atoms): 68 to 73 s each on one H100.", "single points in HSE06, DD-PBE0, HISS, with the search for lower states, in our DFT code (150 atoms): 496 s on 16 vCPUs (AMD EPYC).", "HSE06 relaxation and single point, in our DFT code (150 atoms): 290 s on 16 vCPUs (AMD EPYC).", "single points in r²SCAN, HSE06, DD-PBE0, HISS, with the search for lower states, in our DFT code (150 atoms): 4,962 s on 16 vCPUs (Intel Xeon).", "single points in HSE06, with the search for lower states, in our DFT code (150 atoms): 33 s on one H100."]}